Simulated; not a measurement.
{"formula": "Sr3CaRh", "space_group": "C222_1", "property": "optical response and colour of a metal", "method": {"name": "r²SCAN+rVV10", "program": "dft", "known_error": "In our tests on 21 metals, its reflectance near 633 nm missed the measured one by 4 percentage points in the median, but by 19 to 28 in copper, TiN and AuAl₂, and in an earlier test by 38 in VN."}, "notes": ["The spectrum is that of independent particles, without local fields or spin–orbit coupling. The free electrons' damping isn't calculated, but taken as 0.1 eV. The transitions between bands are smeared by 0.1 eV, and their lifetimes, which would smooth peaks and dips, are left out.", "A reflectance is a flat surface's at normal incidence, and the colour is that of its mirror reflection in daylight. They and ε are means over polarisations. The film is free-standing and has that mean ε, and the sunlight is AM1.5G. The sphere is far smaller than the wavelength, and a value for a range is a mean over photon energy.", "Local fields would change ε most for light polarised perpendicular to its layers.", "The lowest plasmon is taken as the first energy at which ε₁ rises through zero with an ε₂ under 2, or under 5 if that zero is sharp. The strongest peak of energy loss can lie far higher."], "values": {"unscreened_plasma_energy_of_free_electrons_eV": 2.66, "least_unscreened_plasma_energy_over_polarisations_eV": 2.59, "polarisation_of_plasmon_and_onset": "none, as they are those of the mean ε", "lowest_plasmon_eV": 5.51, "interband_onset_eV": null, "reflectance_percent": {"450 nm": 47, "550 nm": 52, "633 nm": 57, "650 nm": 58}, "permittivity_at_633_nm": {"ε1": -5.3, "ε2": 7.6}, "interband_ε2": {"0.5 eV": 54, "0.75 eV": 42, "1 eV": 25, "1.25 eV": 17, "1.5 eV": 12, "2 eV": 7.2, "3 eV": 4.6, "5 eV": 1.8}, "plasmonic_quality_−ε1/ε2_at_633_nm": 0.7, "colour_CIELAB": {"L*": 77, "a*": 1, "b*": 6, "C*": 6}, "sunlight_absorbed_by_an_opaque_piece_percent": 40, "daylight_through_a_10_nm_film_percent": 50, "width_of_hyperbolic_range_eV": 0.0, "absorption_of_a_small_sphere_in_water_um2_per_um3": {"400 to 700 nm": 44, "700 to 1350 nm": 8.7}, "mean_interband_ε2_from_800_to_2500_nm": 29}, "structure": {"cell": {"a": 8.256, "b": 14.578, "c": 6.876}, "sites": [["Sr", "4b", 0, 0.0768, 0.25], ["Sr", "8c", 0.2463, 0.3354, 0.2291], ["Ca", "4b", 0, 0.5724, 0.25], ["Rh", "4a", 0.7409, 0, 0]], "relaxed_in": "r²SCAN+rVV10", "starting_structure": "a calculated one from the Alexandria database"}, "ground_state": {"method": "r²SCAN+rVV10", "program": "dft", "energy_above_hull_meV_per_atom": 31, "magnetic_order": "none"}, "notes_on_the_results": {"notes": ["The free electrons' plasma energy is 2.66 eV (2.6 along a, 2.7 along b and 2.6 along c). With the transitions between bands, the lowest plasmon lies at 5.51 eV, where the mean ε₁ rises through zero and ε₂, with the free electrons' part, is 1.6. By axis, the lowest plasmons are: 5.51 eV along a, 4.87 eV along b and 5.31 eV (a zero at 0.43 eV is too damped) along c.", "Up to 8 eV, the mean ε₂ of the transitions between bands has a local peak of 2.2 at 6.6 eV. It is already over 1 at 0.3 eV, the lowest energy that is looked at, so no onset is given. A clear window, in which it stays under 1 just above the plasmon, is looked for only where the plasmon lies under 5 eV.", "At 633 nm, depending on the polarisation, it reflects 60% along a, 56% along b and 55% along c, a contrast of 5 points.", "Between 0.5 and 5 eV, a small sphere of it in water absorbs with its most prominent peak at 3.61 eV, where its cross-section for each volume is 105 μm² per μm³ and ε is −2.0 + 2.6i. The sphere's plasmon needs ε₁ near −3.5 and a small ε₂.", "From 4.88 eV to 5.20 eV, ε₁ is negative for one polarisation and positive for another, and that is the widest of several such stretches. But to count as hyperbolic it has to be larger in size than ε₂ in both, and no such range is 0.05 eV wide. Within that stretch it comes nearest at 5.08 eV, where ε is −0.13 + 1.8i along a, 0.12 + 2.1i along b and −0.07 + 1.7i along c."]}, "run_times": {"this_property": ["r²SCAN+rVV10 single point with independent-particle optics (10 atoms, 160 k-points, 80-point k-mesh for the optics, 216 bands, k·p interpolation between the k-points): 53 s on 16 vCPUs (AMD EPYC)."]}}